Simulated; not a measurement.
{"material": "monolayer phosphorene on Al(111)", "family": "contacts to monolayer semiconductors", "design": {"channel": "phosphorene", "contact": "Al", "face": null}, "system": "monolayer phosphorene on Al(111)", "channel": "phosphorene", "contact": "Al", "contact_structure": "fcc", "contact_face": "(111)", "method": "One unstrained sheet on a slab of the contact, relaxed in r²SCAN+rVV10 by our DFT code, with 0.1 eV of Gaussian smearing, from a structure that the learned potential PET-MAD had chosen and relaxed. The Fermi level and the electrostatic potential are from r²SCAN+rVV10 single points in our DFT code. The work of separation is from r²SCAN+rVV10 single points on the whole and its two parts, in our DFT code. The free sheet's HSE06 band edges, from our DFT code, with corrections for spin–orbit coupling and the k-mesh from r²SCAN+rVV10 in VASP 6.6.1 (our patched build), are placed by the electrostatic potential at the sheet's innermost atoms. The values are the cells' weighted mean. The sheet can shift the work function even of this contact's underside, so that is taken from a single point on each bare slab, with the contact's atoms left in place, in r²SCAN+rVV10 in our DFT code. The change in the vacuum level is counted from that bare underside too, so it includes any change that the sheet makes by moving the contact's top atoms.", "check_against_measurements": {"summary": "Against published spectra of 18 monolayers on clean conductors (such as those of Bruix et al.), hole barriers were 0.20 eV off (root mean square, and 0.64 at worst), and the change from one channel to another 0.13 eV off, while three monolayer transistors' electron barriers (Xing et al. and Liu et al.) were 0.16 to 0.63 eV under the calculated ones. The change from one contact to another is much less sure: in those spectra it was 0.23 eV off, no better than predicting no change (0.20), and in devices, mostly of thicker flakes that were calculated as one sheet, it was 0.34 eV off against 0.42, a gain that rests on one laboratory's series, with only 5 of 14 large calculated changes measured at half their size or more. One more measured contact gave no result, as its relaxation didn't settle. A later comparison, with one spectrum each of MoSSe, WSSe, PtTe₂, phosphorene, arsenene and PbI₂ (such as that of Sakano et al.), was worse: their hole barriers were 0.38 eV off (0.73 for phosphorene), and a change of channel 0.41 eV, against 0.73 for predicting none. Beyond those, only the dichalcogenides of Mo and W, PtSe₂, InSe and GaSe were compared. The other properties, the metallic compounds and most of the other contacts weren't.", "properties": {"electron barrier": {"bar": "missed, with an error of 0.23 eV in a change of contact in spectra, against 0.20 for predicting no change, though it met the bar in devices and, over all the spectra, for a change of channel", "least_change_taken_as_resolved": "0.45 eV"}, "hole barrier": {"bar": "missed, with an error of 0.23 eV in a change of contact in spectra, against 0.20 for predicting no change, though it met the bar in devices and, over all the spectra, for a change of channel", "least_change_taken_as_resolved": "0.45 eV"}}, "failed": {"a barrier's change between two contacts, against spectra": "an error in a change of 0.23 eV, against a bar of 0.40 and 0.20 for predicting no change, though it beat that against devices"}}, "limits": "This is an ideal, clean and static contact to an undoped sheet, unlike a metal that is evaporated straight onto one. The free sheet's edges are moved rigidly, which leaves out the contact's screening of the gap and the mixing of their states. Barriers read from transistors can be far lower. Only pure Fe, Co and Ni have spin, and no charge density wave is looked for, though a contact's free top layer can relax into one. A thin slab's work function and the change in its vacuum level swing with its thickness, and the sheet can settle differently on each slab. Here the two slabs' changes are 0.08 eV apart (1.9% of the work function).", "definitions": "The electron barrier is the sheet's conduction edge less the Fermi level, and the hole barrier the Fermi level less its valence edge. The spacing is between the two facing planes of atoms. The work of separation parts the two without letting either relax.", "free_sheet": {"structure": "black phosphorus", "lattice_A": [3.287, 4.587], "ionisation_energy_eV": 5.432, "electron_affinity_eV": 3.915}, "values": {"electron_barrier_eV": null, "hole_barrier_eV": null, "work_function_of_slab_underside_eV": 4.146, "vacuum_level_change_on_adding_sheet_eV": 0.421, "rigid_work_of_separation_J_per_m2": 0.691, "spacing_between_outer_planes_A": 2.697}, "cells": [{"contact_thickness": "4 planes", "contact_strains": [-0.0012, -0.0142], "area_A2": 135.67, "weight": 0.5, "values": {"electron_barrier_eV": null, "hole_barrier_eV": null, "work_function_of_slab_underside_eV": 4.134, "vacuum_level_change_on_adding_sheet_eV": 0.46, "rigid_work_of_separation_J_per_m2": 0.763, "spacing_between_outer_planes_A": 2.661}, "largest_force_eV_per_A": 0.017, "structure_from_learned_potential": {"cell_A": [[3.287, 9.173, 0.0], [-13.147, 4.587, 0.0], [0.0, 0.0, 26.0]], "symbols": ["P", "P", "P", "P", "P", "P", "P", "P", "P", "P", "P", "P", "P", "P", "P", "P", "P", "P", "P", "P", "P", "P", "P", "P", "P", "P", "P", "P", "P", "P", "P", "P", "P", "P", "P", "P", "Al", "Al", "Al", "Al", "Al", "Al", "Al", "Al", "Al", "Al", "Al", "Al", "Al", "Al", "Al", "Al", "Al", "Al", "Al", "Al", "Al", "Al", "Al", "Al", "Al", "Al", "Al", "Al", "Al", "Al", "Al", "Al", "Al", "Al", "Al", "Al", "Al", "Al", "Al", "Al", "Al", "Al", "Al", "Al", "Al", "Al", "Al", "Al", "Al", "Al", "Al", "Al", "Al", "Al", "Al", "Al", "Al", "Al", "Al", "Al", "Al", "Al", "Al", "Al", "Al", "Al", "Al", "Al", "Al", "Al", "Al", "Al", "Al", "Al", "Al", "Al", "Al", "Al", "Al", "Al"], "positions_A": [[-14.42, 15.345, 18.811], [-12.778, 16.786, 18.851], [-12.781, 17.643, 16.706], [-14.354, 19.211, 16.814], [-14.364, 19.869, 18.985], [-12.697, 21.331, 19.0], [-12.687, 22.024, 16.842], [-14.34, 23.47, 16.595], [-11.149, 15.319, 18.967], [-9.485, 16.774, 18.954], [-9.496, 17.466, 16.792], [-11.059, 19.048, 16.717], [-11.054, 19.871, 18.879], [-9.417, 21.319, 18.814], [-9.414, 22.181, 16.677], [-11.147, 23.618, 16.693], [-7.807, 15.345, 18.877], [-6.144, 16.779, 18.847], [-6.108, 17.551, 16.662], [-7.837, 18.949, 16.593], [-7.774, 19.89, 18.753], [-6.159, 21.335, 18.727], [-6.204, 22.335, 16.583], [-7.871, 23.778, 16.796], [-4.537, 10.749, 18.722], [-2.918, 12.187, 18.718], [-2.848, 13.126, 16.564], [-4.587, 14.521, 16.642], [-4.553, 15.278, 18.846], [-2.892, 16.716, 18.881], [-2.877, 17.437, 16.723], [-4.444, 19.036, 16.685], [-4.516, 19.905, 18.805], [-2.888, 21.357, 18.779], [-2.966, 22.209, 16.647], [-4.54, 23.805, 16.713], [0.058, -0.017, 13.974], [1.625, 4.697, 13.98], [-0.404, 2.806, 14.0], [-2.537, 0.954, 13.92], [1.081, 7.421, 14.078], [-1.032, 5.571, 14.101], [-3.084, 3.624, 14.096], [-5.176, 1.767, 14.094], [-1.563, 8.245, 13.908], [-3.691, 6.413, 13.992], [-5.725, 4.55, 13.96], [-7.845, 2.736, 13.889], [-4.147, 9.218, 14.001], [-6.253, 7.411, 14.09], [-8.308, 5.548, 14.024], [-10.423, 3.653, 13.992], [-6.839, 10.112, 14.002], [-8.958, 8.228, 14.023], [-10.994, 6.368, 14.081], [-9.399, 11.049, 13.906], [-8.819, 12.536, 11.652], [-10.462, 7.95, 11.652], [0.548, 1.529, 11.652], [1.698, 8.867, 11.652], [2.191, 6.115, 11.652], [0.055, 4.281, 11.652], [-2.082, 2.446, 11.652], [-0.931, 9.785, 11.652], [-0.438, 7.033, 11.652], [-2.574, 5.198, 11.652], [-4.711, 3.364, 11.652], [-3.56, 10.702, 11.652], [-3.068, 7.95, 11.652], [-5.204, 6.115, 11.652], [-7.34, 4.281, 11.652], [-6.19, 11.619, 11.652], [-5.697, 8.867, 11.652], [-7.833, 7.033, 11.652], [-9.97, 5.198, 11.652], [-8.326, 9.785, 11.652], [-7.778, 11.314, 9.332], [-9.422, 6.727, 9.332], [-11.558, 4.892, 9.332], [2.739, 7.644, 9.332], [-9.915, 9.479, 9.332], [1.096, 3.058, 9.332], [-1.041, 1.223, 9.332], [0.11, 8.562, 9.332], [0.603, 5.81, 9.332], [-1.534, 3.975, 9.332], [-3.67, 2.14, 9.332], [-2.52, 9.479, 9.332], [-2.027, 6.727, 9.332], [-4.163, 4.892, 9.332], [-6.299, 3.058, 9.332], [-5.149, 10.396, 9.332], [-4.656, 7.644, 9.332], [-6.792, 5.81, 9.332], [-8.929, 3.975, 9.332], [-7.285, 8.562, 9.332], [-6.738, 10.09, 7.0], [-8.381, 5.504, 7.0], [-10.517, 3.669, 7.0], [-9.367, 11.008, 7.0], [-8.874, 8.256, 7.0], [-11.01, 6.421, 7.0], [0.0, 0.0, 7.0], [1.15, 7.338, 7.0], [1.643, 4.586, 7.0], [-0.493, 2.752, 7.0], [-2.629, 0.917, 7.0], [-1.479, 8.256, 7.0], [-0.986, 5.504, 7.0], [-3.122, 3.669, 7.0], [-5.259, 1.835, 7.0], [-4.108, 9.173, 7.0], [-3.615, 6.421, 7.0], [-5.752, 4.586, 7.0], [-7.888, 2.752, 7.0], [-6.245, 7.338, 7.0]]}, "structure_after_dft": {"cell_A": [[3.287, 9.173, 0.0], [-13.147, 4.587, 0.0], [0.0, 0.0, 26.0]], "symbols": ["P", "P", "P", "P", "P", "P", "P", "P", "P", "P", "P", "P", "P", "P", "P", "P", "P", "P", "P", "P", "P", "P", "P", "P", "P", "P", "P", "P", "P", "P", "P", "P", "P", "P", "P", "P", "Al", "Al", "Al", "Al", "Al", "Al", "Al", "Al", "Al", "Al", "Al", "Al", "Al", "Al", "Al", "Al", "Al", "Al", "Al", "Al", "Al", "Al", "Al", "Al", "Al", "Al", "Al", "Al", "Al", "Al", "Al", "Al", "Al", "Al", "Al", "Al", "Al", "Al", "Al", "Al", "Al", "Al", "Al", "Al", "Al", "Al", "Al", "Al", "Al", "Al", "Al", "Al", "Al", "Al", "Al", "Al", "Al", "Al", "Al", "Al", "Al", "Al", "Al", "Al", "Al", "Al", "Al", "Al", "Al", "Al", "Al", "Al", "Al", "Al", "Al", "Al", "Al", "Al", "Al", "Al"], "positions_A": [[-14.418, 15.326, 18.816], [-12.78, 16.781, 18.836], [-12.78, 17.635, 16.657], [-14.369, 19.194, 16.712], [-14.363, 19.888, 18.891], [-12.7, 21.346, 18.904], [-12.691, 22.074, 16.72], [-14.354, 23.535, 16.575], [-11.144, 15.321, 18.894], [-9.483, 16.778, 18.889], [-9.474, 17.49, 16.715], [-11.06, 19.049, 16.665], [-11.061, 19.885, 18.848], [-9.421, 21.338, 18.826], [-9.429, 22.179, 16.646], [-11.128, 23.645, 16.646], [-7.811, 15.336, 18.848], [-6.152, 16.782, 18.839], [-6.118, 17.584, 16.63], [-7.835, 19.004, 16.588], [-7.781, 19.892, 18.805], [-6.155, 21.337, 18.799], [-6.195, 22.287, 16.574], [-7.862, 23.749, 16.7], [-4.535, 10.742, 18.8], [-2.911, 12.186, 18.798], [-2.858, 13.091, 16.574], [-4.58, 14.506, 16.628], [-4.547, 15.298, 18.843], [-2.888, 16.745, 18.85], [-2.882, 17.479, 16.672], [-4.459, 19.065, 16.635], [-4.517, 19.894, 18.807], [-2.886, 21.356, 18.81], [-2.944, 22.184, 16.633], [-4.527, 23.765, 16.672], [0.011, -0.015, 13.964], [1.624, 4.641, 13.96], [-0.442, 2.786, 13.99], [-2.592, 0.937, 13.928], [1.091, 7.392, 14.026], [-1.028, 5.548, 14.053], [-3.105, 3.632, 14.051], [-5.222, 1.786, 14.018], [-1.548, 8.248, 13.924], [-3.675, 6.404, 13.998], [-5.746, 4.56, 13.957], [-7.88, 2.757, 13.89], [-4.145, 9.2, 13.977], [-6.258, 7.396, 14.064], [-8.343, 5.535, 14.014], [-10.48, 3.655, 13.966], [-6.809, 10.111, 13.967], [-8.94, 8.231, 14.015], [-11.011, 6.367, 14.061], [-9.397, 11.022, 13.898], [-8.819, 12.536, 11.648], [-10.462, 7.95, 11.648], [0.548, 1.529, 11.648], [1.698, 8.867, 11.648], [2.191, 6.115, 11.648], [0.055, 4.281, 11.648], [-2.082, 2.446, 11.648], [-0.931, 9.785, 11.648], [-0.438, 7.033, 11.648], [-2.574, 5.198, 11.648], [-4.711, 3.364, 11.648], [-3.56, 10.702, 11.648], [-3.068, 7.95, 11.648], [-5.204, 6.115, 11.648], [-7.34, 4.281, 11.648], [-6.19, 11.619, 11.648], [-5.697, 8.867, 11.648], [-7.833, 7.033, 11.648], [-9.97, 5.198, 11.648], [-8.326, 9.785, 11.648], [-7.778, 11.314, 9.37], [-9.422, 6.727, 9.37], [-11.558, 4.892, 9.37], [2.739, 7.644, 9.37], [-9.915, 9.479, 9.37], [1.096, 3.058, 9.37], [-1.041, 1.223, 9.37], [0.11, 8.562, 9.37], [0.603, 5.81, 9.37], [-1.534, 3.975, 9.37], [-3.67, 2.14, 9.37], [-2.52, 9.479, 9.37], [-2.027, 6.727, 9.37], [-4.163, 4.892, 9.37], [-6.299, 3.058, 9.37], [-5.149, 10.396, 9.37], [-4.656, 7.644, 9.37], [-6.792, 5.81, 9.37], [-8.929, 3.975, 9.37], [-7.285, 8.562, 9.37], [-6.738, 10.09, 7.058], [-8.381, 5.504, 7.058], [-10.517, 3.669, 7.058], [-9.367, 11.008, 7.058], [-8.874, 8.256, 7.058], [-11.01, 6.421, 7.058], [0.0, 0.0, 7.058], [1.15, 7.338, 7.058], [1.643, 4.586, 7.058], [-0.493, 2.752, 7.058], [-2.629, 0.917, 7.058], [-1.479, 8.256, 7.058], [-0.986, 5.504, 7.058], [-3.122, 3.669, 7.058], [-5.259, 1.835, 7.058], [-4.108, 9.173, 7.058], [-3.615, 6.421, 7.058], [-5.752, 4.586, 7.058], [-7.888, 2.752, 7.058], [-6.245, 7.338, 7.058]]}}, {"contact_thickness": "5 planes", "contact_strains": [-0.0012, -0.0142], "area_A2": 135.67, "weight": 0.5, "values": {"electron_barrier_eV": null, "hole_barrier_eV": null, "work_function_of_slab_underside_eV": 4.157, "vacuum_level_change_on_adding_sheet_eV": 0.382, "rigid_work_of_separation_J_per_m2": 0.618, "spacing_between_outer_planes_A": 2.734}, "largest_force_eV_per_A": 0.013, "structure_from_learned_potential": {"cell_A": [[3.287, 9.173, 0.0], [-13.147, 4.587, 0.0], [0.0, 0.0, 28.325]], "symbols": ["P", "P", "P", "P", "P", "P", "P", "P", "P", "P", "P", "P", "P", "P", "P", "P", "P", "P", "P", "P", "P", "P", "P", "P", "P", "P", "P", "P", "P", "P", "P", "P", "P", "P", "P", "P", "Al", "Al", "Al", "Al", "Al", "Al", "Al", "Al", "Al", "Al", "Al", "Al", "Al", "Al", "Al", "Al", "Al", "Al", "Al", "Al", "Al", "Al", "Al", "Al", "Al", "Al", "Al", "Al", "Al", "Al", "Al", "Al", "Al", "Al", "Al", "Al", "Al", "Al", "Al", "Al", "Al", "Al", "Al", "Al", "Al", "Al", "Al", "Al", "Al", "Al", "Al", "Al", "Al", "Al", "Al", "Al", "Al", "Al", "Al", "Al", "Al", "Al", "Al", "Al", "Al", "Al", "Al", "Al", "Al", "Al", "Al", "Al", "Al", "Al", "Al", "Al", "Al", "Al", "Al", "Al", "Al", "Al", "Al", "Al", "Al", "Al", "Al", "Al", "Al", "Al", "Al", "Al", "Al", "Al", "Al", "Al", "Al", "Al", "Al", "Al"], "positions_A": [[-14.422, 15.348, 21.136], [-12.779, 16.789, 21.175], [-12.782, 17.643, 19.03], [-14.354, 19.211, 19.138], [-14.365, 19.871, 21.309], [-12.698, 21.332, 21.324], [-12.689, 22.028, 19.168], [-14.342, 23.474, 18.921], [-11.149, 15.321, 21.292], [-9.485, 16.776, 21.279], [-9.495, 17.468, 19.118], [-11.06, 19.049, 19.042], [-11.055, 19.873, 21.202], [-9.419, 21.322, 21.138], [-9.416, 22.184, 19.002], [-11.148, 23.62, 19.019], [-7.808, 15.346, 21.202], [-6.145, 16.78, 21.17], [-6.11, 17.555, 18.987], [-7.839, 18.954, 18.919], [-7.775, 19.892, 21.078], [-6.16, 21.338, 21.053], [-6.205, 22.335, 18.909], [-7.871, 23.779, 19.122], [-4.538, 10.751, 21.048], [-2.919, 12.189, 21.043], [-2.849, 13.127, 18.888], [-4.588, 14.521, 18.967], [-4.553, 15.281, 21.169], [-2.893, 16.718, 21.205], [-2.879, 17.441, 19.047], [-4.446, 19.04, 19.012], [-4.518, 19.906, 21.133], [-2.888, 21.358, 21.107], [-2.967, 22.208, 18.976], [-4.54, 23.804, 19.039], [0.058, -0.017, 16.296], [1.621, 4.699, 16.301], [-0.404, 2.805, 16.322], [-2.537, 0.955, 16.24], [1.078, 7.422, 16.399], [-1.035, 5.572, 16.424], [-3.083, 3.624, 16.42], [-5.175, 1.766, 16.417], [-1.566, 8.244, 16.228], [-3.693, 6.414, 16.315], [-5.724, 4.551, 16.28], [-7.844, 2.738, 16.207], [-4.149, 9.22, 16.324], [-6.256, 7.413, 16.412], [-8.307, 5.549, 16.349], [-10.422, 3.654, 16.315], [-6.842, 10.113, 16.324], [-8.962, 8.23, 16.347], [-10.994, 6.368, 16.402], [-9.402, 11.049, 16.223], [-8.819, 12.536, 13.978], [-10.462, 7.95, 13.978], [0.548, 1.529, 13.978], [1.698, 8.867, 13.978], [2.191, 6.115, 13.978], [0.055, 4.281, 13.978], [-2.082, 2.446, 13.978], [-0.931, 9.785, 13.978], [-0.438, 7.033, 13.978], [-2.574, 5.198, 13.978], [-4.711, 3.364, 13.978], [-3.56, 10.702, 13.978], [-3.068, 7.95, 13.978], [-5.204, 6.115, 13.978], [-7.34, 4.281, 13.978], [-6.19, 11.619, 13.978], [-5.697, 8.867, 13.978], [-7.833, 7.033, 13.978], [-9.97, 5.198, 13.978], [-8.326, 9.785, 13.978], [-7.778, 11.314, 11.655], [-9.422, 6.727, 11.655], [-11.558, 4.892, 11.655], [2.739, 7.644, 11.655], [-9.915, 9.479, 11.655], [1.096, 3.058, 11.655], [-1.041, 1.223, 11.655], [0.11, 8.562, 11.655], [0.603, 5.81, 11.655], [-1.534, 3.975, 11.655], [-3.67, 2.14, 11.655], [-2.52, 9.479, 11.655], [-2.027, 6.727, 11.655], [-4.163, 4.892, 11.655], [-6.299, 3.058, 11.655], [-5.149, 10.396, 11.655], [-4.656, 7.644, 11.655], [-6.792, 5.81, 11.655], [-8.929, 3.975, 11.655], [-7.285, 8.562, 11.655], [-6.738, 10.09, 9.336], [-8.381, 5.504, 9.336], [-10.517, 3.669, 9.336], [-9.367, 11.008, 9.336], [-8.874, 8.256, 9.336], [-11.01, 6.421, 9.336], [0.0, 0.0, 9.336], [1.15, 7.338, 9.336], [1.643, 4.586, 9.336], [-0.493, 2.752, 9.336], [-2.629, 0.917, 9.336], [-1.479, 8.256, 9.336], [-0.986, 5.504, 9.336], [-3.122, 3.669, 9.336], [-5.259, 1.835, 9.336], [-4.108, 9.173, 9.336], [-3.615, 6.421, 9.336], [-5.752, 4.586, 9.336], [-7.888, 2.752, 9.336], [-6.245, 7.338, 9.336], [-5.697, 8.867, 7.0], [-7.34, 4.281, 7.0], [-6.19, 11.619, 7.0], [-8.326, 9.785, 7.0], [-7.833, 7.033, 7.0], [-9.97, 5.198, 7.0], [-8.819, 12.536, 7.0], [2.191, 6.115, 7.0], [-10.462, 7.95, 7.0], [-12.599, 6.115, 7.0], [1.698, 8.867, 7.0], [-0.438, 7.033, 7.0], [0.055, 4.281, 7.0], [-2.082, 2.446, 7.0], [-0.931, 9.785, 7.0], [-3.068, 7.95, 7.0], [-2.574, 5.198, 7.0], [-4.711, 3.364, 7.0], [-3.56, 10.702, 7.0], [-5.204, 6.115, 7.0]]}, "structure_after_dft": {"cell_A": [[3.287, 9.173, 0.0], [-13.147, 4.587, 0.0], [0.0, 0.0, 28.325]], "symbols": ["P", "P", "P", "P", "P", "P", "P", "P", "P", "P", "P", "P", "P", "P", "P", "P", "P", "P", "P", "P", "P", "P", "P", "P", "P", "P", "P", "P", "P", "P", "P", "P", "P", "P", "P", "P", "Al", "Al", "Al", "Al", "Al", "Al", "Al", "Al", "Al", "Al", "Al", "Al", "Al", "Al", "Al", "Al", "Al", "Al", "Al", "Al", "Al", "Al", "Al", "Al", "Al", "Al", "Al", "Al", "Al", "Al", "Al", "Al", "Al", "Al", "Al", "Al", "Al", "Al", "Al", "Al", "Al", "Al", "Al", "Al", "Al", "Al", "Al", "Al", "Al", "Al", "Al", "Al", "Al", "Al", "Al", "Al", "Al", "Al", "Al", "Al", "Al", "Al", "Al", "Al", "Al", "Al", "Al", "Al", "Al", "Al", "Al", "Al", "Al", "Al", "Al", "Al", "Al", "Al", "Al", "Al", "Al", "Al", "Al", "Al", "Al", "Al", "Al", "Al", "Al", "Al", "Al", "Al", "Al", "Al", "Al", "Al", "Al", "Al", "Al", "Al"], "positions_A": [[-14.412, 15.331, 21.209], [-12.776, 16.792, 21.23], [-12.776, 17.635, 19.06], [-14.364, 19.202, 19.127], [-14.363, 19.884, 21.302], [-12.698, 21.346, 21.31], [-12.691, 22.075, 19.14], [-14.355, 23.534, 18.992], [-11.139, 15.326, 21.293], [-9.475, 16.788, 21.296], [-9.469, 17.494, 19.131], [-11.057, 19.056, 19.067], [-11.056, 19.883, 21.244], [-9.42, 21.345, 21.223], [-9.427, 22.178, 19.065], [-11.124, 23.65, 19.062], [-7.806, 15.339, 21.253], [-6.148, 16.789, 21.244], [-6.121, 17.571, 19.043], [-7.824, 19.008, 19.01], [-7.777, 19.896, 21.188], [-6.152, 21.352, 21.164], [-6.184, 22.298, 18.985], [-7.857, 23.758, 19.119], [-4.536, 10.742, 21.159], [-2.908, 12.194, 21.171], [-2.857, 13.102, 18.994], [-4.572, 14.528, 19.036], [-4.542, 15.298, 21.244], [-2.884, 16.748, 21.256], [-2.882, 17.471, 19.079], [-4.462, 19.059, 19.033], [-4.514, 19.9, 21.183], [-2.886, 21.365, 21.182], [-2.94, 22.198, 19.025], [-4.523, 23.787, 19.076], [0.014, -0.022, 16.3], [1.629, 4.637, 16.292], [-0.445, 2.788, 16.315], [-2.593, 0.936, 16.265], [1.106, 7.384, 16.352], [-1.022, 5.543, 16.402], [-3.101, 3.632, 16.408], [-5.218, 1.791, 16.349], [-1.536, 8.244, 16.259], [-3.661, 6.406, 16.323], [-5.745, 4.556, 16.291], [-7.88, 2.755, 16.229], [-4.13, 9.203, 16.311], [-6.246, 7.402, 16.407], [-8.339, 5.533, 16.357], [-10.476, 3.652, 16.315], [-6.803, 10.114, 16.305], [-8.935, 8.234, 16.359], [-11.008, 6.372, 16.4], [-9.384, 11.018, 16.242], [-8.819, 12.536, 13.961], [-10.462, 7.95, 13.961], [0.548, 1.529, 13.961], [1.698, 8.867, 13.961], [2.191, 6.115, 13.961], [0.055, 4.281, 13.961], [-2.082, 2.446, 13.961], [-0.931, 9.785, 13.961], [-0.438, 7.033, 13.961], [-2.574, 5.198, 13.961], [-4.711, 3.364, 13.961], [-3.56, 10.702, 13.961], [-3.068, 7.95, 13.961], [-5.204, 6.115, 13.961], [-7.34, 4.281, 13.961], [-6.19, 11.619, 13.961], [-5.697, 8.867, 13.961], [-7.833, 7.033, 13.961], [-9.97, 5.198, 13.961], [-8.326, 9.785, 13.961], [-7.778, 11.314, 11.641], [-9.422, 6.727, 11.641], [-11.558, 4.892, 11.641], [2.739, 7.644, 11.641], [-9.915, 9.479, 11.641], [1.096, 3.058, 11.641], [-1.041, 1.223, 11.641], [0.11, 8.562, 11.641], [0.603, 5.81, 11.641], [-1.534, 3.975, 11.641], [-3.67, 2.14, 11.641], [-2.52, 9.479, 11.641], [-2.027, 6.727, 11.641], [-4.163, 4.892, 11.641], [-6.299, 3.058, 11.641], [-5.149, 10.396, 11.641], [-4.656, 7.644, 11.641], [-6.792, 5.81, 11.641], [-8.929, 3.975, 11.641], [-7.285, 8.562, 11.641], [-6.738, 10.09, 9.326], [-8.381, 5.504, 9.326], [-10.517, 3.669, 9.326], [-9.367, 11.008, 9.326], [-8.874, 8.256, 9.326], [-11.01, 6.421, 9.326], [0.0, 0.0, 9.326], [1.15, 7.338, 9.326], [1.643, 4.586, 9.326], [-0.493, 2.752, 9.326], [-2.629, 0.917, 9.326], [-1.479, 8.256, 9.326], [-0.986, 5.504, 9.326], [-3.122, 3.669, 9.326], [-5.259, 1.835, 9.326], [-4.108, 9.173, 9.326], [-3.615, 6.421, 9.326], [-5.752, 4.586, 9.326], [-7.888, 2.752, 9.326], [-6.245, 7.338, 9.326], [-5.697, 8.867, 6.975], [-7.34, 4.281, 6.975], [-6.19, 11.619, 6.975], [-8.326, 9.785, 6.975], [-7.833, 7.033, 6.975], [-9.97, 5.198, 6.975], [-8.819, 12.536, 6.975], [2.191, 6.115, 6.975], [-10.462, 7.95, 6.975], [-12.599, 6.115, 6.975], [1.698, 8.867, 6.975], [-0.438, 7.033, 6.975], [0.055, 4.281, 6.975], [-2.082, 2.446, 6.975], [-0.931, 9.785, 6.975], [-3.068, 7.95, 6.975], [-2.574, 5.198, 6.975], [-4.711, 3.364, 6.975], [-3.56, 10.702, 6.975], [-5.204, 6.115, 6.975]]}}], "notes_on_the_results": {"why_null": "Values of electron_barrier_eV and hole_barrier_eV that aren't known to be sound are left out."}, "run_times": ["starting structure from the learned potential PET-MAD, 2 runs (116 to 136 atoms): 70 to 73 s each on 16 vCPUs (Intel Xeon).", "r²SCAN+rVV10 relaxation in our DFT code, 2 runs (116 to 136 atoms): 236 to 241 s each on 60 vCPUs (Intel Xeon).", "r²SCAN+rVV10 single point in our DFT code, 2 runs (116 to 136 atoms): 85 to 131 s each on 60 vCPUs (AMD EPYC).", "r²SCAN+rVV10 single points on the whole and its two parts in our DFT code, 2 runs (116 to 136 atoms): 126 to 157 s each on 60 vCPUs (AMD EPYC).", "single point in r²SCAN+rVV10, in our DFT code, 2 runs (80 to 100 atoms): 33 to 73 s each on 16 vCPUs (AMD EPYC, Intel Xeon)."]}